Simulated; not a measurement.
{"formula": "Y5ZrP6", "space_group": "C2/m", "property": "relaxed structure and formation energy", "method": {"name": "r²SCAN", "program": "dft", "known_error": "On compounds other than oxides and halides in our tests, it missed measured formation enthalpies by 0.06 eV per atom and volumes by 1.6% on average. Its competing phases and elements may have used any of our builds. Put on one zero, their energies agreed within 0.13 meV per atom in nine of ten, but about one magnetic run in fifty ended in another state."}, "notes": ["A learned potential took the relaxation's first steps, and DFT finished it. No distortion of lower symmetry was looked for, except any that an order of spins or orbitals brings, so the crystal may be unstable against one.", "The hull is built from a list of measured and predicted phases of these elements, in the same method. Most of those were relaxed by a learned potential and then loosely by DFT, which in a few left the potential's cell as it was.", "In our tests the cohesive energies of 22 transition metals missed by 0.4 eV per atom on average, and a compound carries its elements' errors in proportion.", "The states at the Fermi level are averaged over about 0.1 eV.", "A label such as Y1 counts that element's sites, in the structure's order.", "The formation energy is relative to hcp Y (ferromagnetic in r²SCAN, unlike the real metal; the moments lower that metal by about 40 meV per Y atom), ω-Zr (lower in r²SCAN than its usual form) and black P (measured enthalpies usually start from red P or else from white P, which lies higher).", "Our list of phases has no other structure of this formula, so none was compared."], "values": {"formation_energy_eV_per_atom": -1.815, "energy_above_hull_meV_per_atom": 4, "cohesive_energy_eV_per_atom": 5.7, "band_gap_eV": 0.0, "states_at_fermi_level_per_eV_per_atom": 0.17, "unenhanced_sommerfeld_coefficient_mJ_per_K2_per_mol_of_atoms": 0.4, "density_g_per_cm3": 4.54, "volume_Å3_per_atom": 22.0, "magnetic_order": "none", "dimensions_of_bonding": 3, "is_polar": false, "nearest_neighbours_Å": {"Zr–P": 2.72, "Y–P": 2.8}, "neighbours": {"Y1": "6 P (4 at 2.80 and 2 at 2.88 Å) [YP₆ octahedron, angles 87 to 93°]", "Y2": "6 P (2 at 2.80, 2 at 2.81 and 2 at 2.87 Å) [YP₆ octahedron]", "Y3": "6 P at 2.81 Å [YP₆ octahedron]", "Zr": "6 P (4 at 2.72 and 2 at 2.73 Å) [ZrP₆ octahedron]", "P1": "1 Zr at 2.73 Å and 5 Y (4 at 2.81 and 1 at 2.88 Å)", "P2": "1 Zr at 2.72 Å and 5 Y (2 at 2.80, 2 at 2.81 and 1 at 2.87 Å)"}, "shortest_distances_of_other_pairs_Å": {"Y–Y": 3.94, "Y–Zr": 3.96}, "lowest_mixture_of_other_formulas": [{"formula": "YP", "space_group": "Fm-3m", "share_of_atoms": 0.833, "formation_energy_eV_per_atom": -1.872, "structure_is_from": "the Materials Project"}, {"formula": "ZrP", "space_group": "P6_3/mmc", "share_of_atoms": 0.167, "formation_energy_eV_per_atom": -1.557, "structure_is_from": "the Materials Project"}], "energy_above_that_mixture_meV_per_atom": 4}, "structure": {"cell": {"a": 6.866, "b": 11.884, "c": 6.865, "beta": 109.51}, "sites": [["Y", "2a", 0, 0, 0], ["Y", "4g", 0, 0.3315, 0], ["Y", "4h", 0, 0.1661, 0.5], ["Zr", "2d", 0, 0.5, 0.5], ["P", "4i", 0.2585, 0, 0.7445], ["P", "8j", 0.2428, 0.3382, 0.7435]], "relaxed_in": "r²SCAN", "before_relaxation": {"source": "a calculated one from the Alexandria database", "space_group": "C2/m", "cell": {"a": 6.862, "b": 11.873, "c": 6.863, "beta": 109.48}, "sites": [["Y", "2a", 0, 0, 0], ["Y", "4g", 0, 0.3313, 0], ["Y", "4h", 0, 0.1661, 0.5], ["Zr", "2d", 0, 0.5, 0.5], ["P", "4i", 0.2582, 0, 0.745], ["P", "8j", 0.243, 0.338, 0.7436]]}}, "notes_on_the_results": {"notes": ["Through their 6 P, Y1 and Y2 each share edges with 10 Y and 2 Zr, and corners with 4 Y (Y–P–Y 177°) and 2 Zr. Through its 6 P, Y3 shares edges with 9 Y and 3 Zr, and corners with 6 Y (Y–P–Y 177°). Through its 6 P, Zr shares edges with 12 Y, and corners with 6 Y.", "No lower state came from starting with parallel spins."]}, "run_times": {"relaxation_and_ground_state": ["The learned potential PET-MAD, first guess at the structure, which DFT may not use (12 atoms): 11 s on 4 vCPUs (AMD EPYC).", "r²SCAN single point, 2 runs (12 atoms): 12 s (5×5×5 k-mesh, light settings) and 14 s (36 k-points, spin-polarised) on 4 vCPUs (AMD EPYC).", "r²SCAN single point, 3 runs (12 atoms): from 8 s to 11 s (both of those: 5×5×5 k-mesh, spin-polarised, light settings) on 16 vCPUs (AMD EPYC), summing to 28 s.", "r²SCAN relaxation (12 atoms, 160 k-points, 4 steps): 10 s on 16 vCPUs (AMD EPYC).", "r²SCAN single point with band energies (12 atoms, 192 k-points, bands at 222 k-points): 14 s on 16 vCPUs (AMD EPYC).", "Together these used 16 vCPU-minutes."]}}